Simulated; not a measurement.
{"material": "monolayer WSSe (S side down) on TaC(100)", "family": "contacts to monolayer semiconductors", "design": {"channel": "S-down-WSSe", "contact": "TaC", "face": null}, "system": "monolayer WSSe (S side down) on TaC(100)", "channel": "WSSe (S side down)", "contact": "TaC", "contact_structure": "rock salt", "contact_face": "(100)", "method": "One unstrained sheet on a slab of the contact, relaxed in r²SCAN+rVV10 by our DFT code, with 0.1 eV of Gaussian smearing, from a structure that the learned potential PET-MAD had chosen and relaxed. The free sheet's HSE06 band edges, with spin–orbit shifts from r²SCAN in VASP, are placed by the electrostatic potential at the sheet's innermost atoms. The values are the cells' weighted mean.", "check_against_measurements": {"summary": "Against published spectra of 18 monolayers on clean conductors (such as those of Bruix et al.), hole barriers were 0.20 eV off (root mean square, and 0.64 at worst), and the change from one channel to another 0.13 eV off, while three monolayer transistors' electron barriers (Xing et al. and Liu et al.) were 0.16 to 0.63 eV under the calculated ones. The change from one contact to another is much less sure: in those spectra it was 0.23 eV off, no better than predicting no change (0.20), and in devices, mostly of thicker flakes that were calculated as one sheet, it was 0.34 eV off against 0.42, a gain that rests on one laboratory's series, with only 5 of 14 large calculated changes measured at half their size or more. One more measured contact gave no result, as its relaxation didn't settle. A later comparison, with one spectrum each of MoSSe, WSSe, PtTe₂, phosphorene, arsenene and PbI₂ (such as that of Sakano et al.), was worse: their hole barriers were 0.38 eV off (0.73 for phosphorene), and a change of channel 0.41 eV, against 0.73 for predicting none. Beyond those, only the dichalcogenides of Mo and W, PtSe₂, InSe and GaSe were compared. The other properties, the metallic compounds and most of the other contacts weren't.", "properties": {"electron barrier": {"bar": "missed, with an error of 0.23 eV in a change of contact in spectra, against 0.20 for predicting no change, though it met the bar in devices and, over all the spectra, for a change of channel", "least_change_taken_as_resolved": "0.45 eV"}, "hole barrier": {"bar": "missed, with an error of 0.23 eV in a change of contact in spectra, against 0.20 for predicting no change, though it met the bar in devices and, over all the spectra, for a change of channel", "least_change_taken_as_resolved": "0.45 eV"}}, "failed": {"a barrier's change between two contacts, against spectra": "an error in a change of 0.23 eV, against a bar of 0.40 and 0.20 for predicting no change, though it beat that against devices"}}, "limits": "This is an ideal, clean and static contact to an undoped sheet, unlike a metal that is evaporated straight onto one. The free sheet's edges are moved rigidly, which leaves out the contact's screening of the gap and the mixing of their states. Barriers read from transistors can be far lower. Only pure Fe, Co and Ni have spin, and no charge density wave is looked for, though a contact's free top layer can relax into one. The sheet can shift one thin slab's work function by up to about 0.3 eV.", "notes": ["its edges are moved with the potential at its middle, so once carriers enter a band that lies on one side, the barriers can be off by about 0.3 eV"], "definitions": "The electron barrier is the sheet's conduction edge less the Fermi level, and the hole barrier the Fermi level less its valence edge. The spacing is between the two facing planes of atoms. The work of separation parts the two without letting either relax.", "free_sheet": {"structure": "Janus 2H", "lattice_A": [3.233, 3.233], "ionisation_energy_eV": 5.964, "electron_affinity_eV": 4.034}, "values": {"electron_barrier_eV": 0.185, "hole_barrier_eV": 1.745, "work_function_of_slab_underside_eV": 3.619, "vacuum_level_change_on_adding_sheet_eV": -0.068, "rigid_work_of_separation_J_per_m2": 0.61, "spacing_between_outer_planes_A": 3.048}, "cells": [{"contact_thickness": "4 planes", "contact_strains": [0.0265, -0.0302], "area_A2": 108.62, "weight": 0.5, "values": {"electron_barrier_eV": 0.173, "hole_barrier_eV": 1.757, "work_function_of_slab_underside_eV": 3.569, "vacuum_level_change_on_adding_sheet_eV": -0.031, "rigid_work_of_separation_J_per_m2": 0.598, "spacing_between_outer_planes_A": 3.073}, "largest_force_eV_per_A": 0.009, "structure_from_learned_potential": {"cell_A": [[-9.699, 0.0, 0.0], [3.233, -11.199, 0.0], [0.0, 0.0, 27.221]], "symbols": ["W", "S", "Se", "W", "S", "Se", "W", "S", "Se", "W", "S", "Se", "W", "S", "Se", "W", "S", "Se", "W", "S", "Se", "W", "S", "Se", "W", "S", "Se", "W", "S", "Se", "W", "S", "Se", "W", "S", "Se", "Ta", "Ta", "Ta", "Ta", "Ta", "Ta", "Ta", "Ta", "Ta", "Ta", "Ta", "C", "C", "C", "C", "C", "C", "C", "C", "C", "C", "C", "Ta", "Ta", "Ta", "Ta", "Ta", "Ta", "Ta", "Ta", "Ta", "Ta", "Ta", "C", "C", "C", "C", "C", "C", "C", "C", "C", "C", "C", "Ta", "Ta", "Ta", "Ta", "Ta", "Ta", "Ta", "Ta", "Ta", "Ta", "Ta", "C", "C", "C", "C", "C", "C", "C", "C", "C", "C", "C", "Ta", "Ta", "Ta", "Ta", "Ta", "Ta", "Ta", "Ta", "Ta", "Ta", "Ta", "C", "C", "C", "C", "C", "C", "C", "C", "C", "C", "C"], "positions_A": [[-12.752, -8.405, 18.519], [-12.726, -6.542, 16.985], [-12.727, -6.531, 20.21], [-14.352, -5.616, 18.513], [-14.355, -3.772, 16.959], [-14.368, -3.734, 20.182], [-15.986, -2.817, 18.457], [-16.01, -0.944, 16.925], [-15.997, -0.961, 20.174], [-9.528, -8.415, 18.519], [-9.494, -6.57, 16.971], [-9.51, -6.535, 20.205], [-11.113, -5.604, 18.491], [-11.118, -3.734, 16.939], [-11.115, -3.731, 20.174], [-12.746, -2.817, 18.479], [-12.771, -0.945, 16.964], [-12.769, -0.958, 20.185], [-14.39, -0.018, 18.482], [-14.383, 1.857, 16.979], [-14.377, 1.837, 20.209], [-6.289, -8.414, 18.537], [-6.264, -6.57, 17.0], [-6.28, -6.534, 20.217], [-7.892, -5.616, 18.495], [-7.888, -3.772, 16.92], [-7.897, -3.734, 20.169], [-9.507, -2.804, 18.457], [-9.533, -0.908, 16.946], [-9.517, -0.956, 20.182], [-11.147, -0.015, 18.503], [-11.146, 1.856, 17.006], [-11.148, 1.841, 20.221], [-7.911, -0.006, 18.484], [-7.911, 1.884, 16.992], [-7.898, 1.843, 20.217], [1.171, -7.126, 13.656], [0.299, -10.182, 13.649], [0.005, -0.013, 13.66], [-0.888, -3.065, 13.66], [-1.769, -6.115, 13.652], [-2.636, -9.165, 13.654], [-3.816, -2.033, 13.654], [-4.704, -5.085, 13.653], [-5.581, -8.148, 13.655], [-6.75, -1.014, 13.67], [-7.646, -4.067, 13.67], [-3.681, -7.133, 13.839], [-4.551, -10.19, 13.843], [-1.607, -11.198, 13.847], [-5.733, -3.05, 13.844], [-6.619, -6.103, 13.839], [2.208, -9.163, 13.837], [-8.669, -2.041, 13.847], [0.139, -5.091, 13.846], [-0.734, -8.145, 13.843], [-1.906, -1.021, 13.842], [-2.799, -4.077, 13.843], [-6.613, -6.109, 11.486], [2.204, -9.163, 11.486], [-4.556, -10.181, 11.486], [-8.67, -2.036, 11.486], [0.147, -5.091, 11.486], [-0.735, -8.145, 11.486], [-1.91, -1.018, 11.486], [-2.792, -4.072, 11.486], [-3.674, -7.127, 11.486], [-4.85, 0.0, 11.486], [-5.731, -3.054, 11.486], [-1.763, -6.109, 11.591], [-2.645, -9.163, 11.591], [0.294, -10.181, 11.591], [-3.821, -2.036, 11.591], [-4.702, -5.091, 11.591], [-5.584, -8.145, 11.591], [-6.76, -1.018, 11.591], [-7.642, -4.072, 11.591], [1.176, -7.127, 11.591], [3.233, -11.199, 11.591], [-0.882, -3.054, 11.591], [-4.702, -5.091, 9.385], [-5.584, -8.145, 9.385], [-2.645, -9.163, 9.385], [-6.76, -1.018, 9.385], [-7.642, -4.072, 9.385], [1.176, -7.127, 9.385], [3.233, -11.199, 9.385], [-0.882, -3.054, 9.385], [-1.763, -6.109, 9.385], [0.294, -10.181, 9.385], [-3.821, -2.036, 9.385], [0.147, -5.091, 9.265], [-0.735, -8.145, 9.265], [2.204, -9.163, 9.265], [-1.91, -1.018, 9.265], [-2.792, -4.072, 9.265], [-3.674, -7.127, 9.265], [-1.616, -11.199, 9.265], [-5.731, -3.054, 9.265], [-6.613, -6.109, 9.265], [-4.556, -10.181, 9.265], [-8.67, -2.036, 9.265], [-2.792, -4.072, 7.219], [-3.674, -7.127, 7.219], [-0.735, -8.145, 7.219], [-1.616, -11.199, 7.219], [-5.731, -3.054, 7.219], [-6.613, -6.109, 7.219], [-4.556, -10.181, 7.219], [-8.67, -2.036, 7.219], [0.147, -5.091, 7.219], [2.204, -9.163, 7.219], [-1.91, -1.018, 7.219], [-7.642, -4.072, 7.0], [1.176, -7.127, 7.0], [-5.584, -8.145, 7.0], [3.233, -11.199, 7.0], [-0.882, -3.054, 7.0], [-1.763, -6.109, 7.0], [0.294, -10.181, 7.0], [-3.821, -2.036, 7.0], [-4.702, -5.091, 7.0], [-2.645, -9.163, 7.0], [-6.76, -1.018, 7.0]]}, "structure_after_dft": {"cell_A": [[-9.699, 0.0, 0.0], [3.233, -11.199, 0.0], [0.0, 0.0, 27.221]], "symbols": ["W", "S", "Se", "W", "S", "Se", "W", "S", "Se", "W", "S", "Se", "W", "S", "Se", "W", "S", "Se", "W", "S", "Se", "W", "S", "Se", "W", "S", "Se", "W", "S", "Se", "W", "S", "Se", "W", "S", "Se", "Ta", "Ta", "Ta", "Ta", "Ta", "Ta", "Ta", "Ta", "Ta", "Ta", "Ta", "C", "C", "C", "C", "C", "C", "C", "C", "C", "C", "C", "Ta", "Ta", "Ta", "Ta", "Ta", "Ta", "Ta", "Ta", "Ta", "Ta", "Ta", "C", "C", "C", "C", "C", "C", "C", "C", "C", "C", "C", "Ta", "Ta", "Ta", "Ta", "Ta", "Ta", "Ta", "Ta", "Ta", "Ta", "Ta", "C", "C", "C", "C", "C", "C", "C", "C", "C", "C", "C", "Ta", "Ta", "Ta", "Ta", "Ta", "Ta", "Ta", "Ta", "Ta", "Ta", "Ta", "C", "C", "C", "C", "C", "C", "C", "C", "C", "C", "C"], "positions_A": [[-12.75, -8.394, 18.412], [-12.716, -6.538, 16.872], [-12.712, -6.52, 20.101], [-14.344, -5.62, 18.404], [-14.347, -3.786, 16.835], [-14.362, -3.73, 20.061], [-15.977, -2.819, 18.33], [-16.017, -0.937, 16.798], [-15.998, -0.961, 20.045], [-9.526, -8.417, 18.409], [-9.478, -6.578, 16.85], [-9.504, -6.533, 20.088], [-11.099, -5.597, 18.371], [-11.103, -3.723, 16.807], [-11.102, -3.718, 20.045], [-12.739, -2.815, 18.353], [-12.776, -0.943, 16.839], [-12.774, -0.96, 20.066], [-14.39, -0.016, 18.36], [-14.392, 1.866, 16.86], [-14.38, 1.834, 20.096], [-6.292, -8.412, 18.437], [-6.256, -6.578, 16.894], [-6.275, -6.531, 20.117], [-7.88, -5.621, 18.379], [-7.875, -3.78, 16.79], [-7.89, -3.729, 20.038], [-9.495, -2.792, 18.327], [-9.537, -0.88, 16.819], [-9.518, -0.948, 20.058], [-11.154, -0.008, 18.387], [-11.151, 1.862, 16.898], [-11.154, 1.838, 20.121], [-7.912, 0.008, 18.365], [-7.917, 1.905, 16.884], [-7.897, 1.847, 20.112], [1.166, -7.116, 13.699], [0.306, -10.174, 13.686], [0.01, -0.019, 13.708], [-0.896, -3.072, 13.706], [-1.78, -6.12, 13.688], [-2.632, -9.172, 13.694], [-3.816, -2.023, 13.691], [-4.713, -5.077, 13.691], [-5.581, -8.149, 13.692], [-6.744, -1.016, 13.723], [-7.652, -4.062, 13.726], [-3.682, -7.135, 13.842], [-4.548, -10.192, 13.843], [-1.604, -11.196, 13.848], [-5.733, -3.047, 13.845], [-6.62, -6.1, 13.842], [2.212, -9.16, 13.839], [-8.67, -2.042, 13.847], [0.136, -5.089, 13.848], [-0.733, -8.142, 13.846], [-1.903, -1.02, 13.842], [-2.803, -4.076, 13.845], [-6.613, -6.109, 11.522], [2.204, -9.163, 11.522], [-4.556, -10.181, 11.522], [-8.67, -2.036, 11.522], [0.147, -5.091, 11.522], [-0.735, -8.145, 11.522], [-1.91, -1.018, 11.522], [-2.792, -4.072, 11.522], [-3.674, -7.127, 11.522], [-4.85, 0.0, 11.522], [-5.731, -3.054, 11.522], [-1.763, -6.109, 11.648], [-2.645, -9.163, 11.648], [0.294, -10.181, 11.648], [-3.821, -2.036, 11.648], [-4.702, -5.091, 11.648], [-5.584, -8.145, 11.648], [-6.76, -1.018, 11.648], [-7.642, -4.072, 11.648], [1.176, -7.127, 11.648], [3.233, -11.199, 11.648], [-0.882, -3.054, 11.648], [-4.702, -5.091, 9.444], [-5.584, -8.145, 9.444], [-2.645, -9.163, 9.444], [-6.76, -1.018, 9.444], [-7.642, -4.072, 9.444], [1.176, -7.127, 9.444], [3.233, -11.199, 9.444], [-0.882, -3.054, 9.444], [-1.763, -6.109, 9.444], [0.294, -10.181, 9.444], [-3.821, -2.036, 9.444], [0.147, -5.091, 9.302], [-0.735, -8.145, 9.302], [2.204, -9.163, 9.302], [-1.91, -1.018, 9.302], [-2.792, -4.072, 9.302], [-3.674, -7.127, 9.302], [-1.616, -11.199, 9.302], [-5.731, -3.054, 9.302], [-6.613, -6.109, 9.302], [-4.556, -10.181, 9.302], [-8.67, -2.036, 9.302], [-2.792, -4.072, 7.266], [-3.674, -7.127, 7.266], [-0.735, -8.145, 7.266], [-1.616, -11.199, 7.266], [-5.731, -3.054, 7.266], [-6.613, -6.109, 7.266], [-4.556, -10.181, 7.266], [-8.67, -2.036, 7.266], [0.147, -5.091, 7.266], [2.204, -9.163, 7.266], [-1.91, -1.018, 7.266], [-7.642, -4.072, 7.072], [1.176, -7.127, 7.072], [-5.584, -8.145, 7.072], [3.233, -11.199, 7.072], [-0.882, -3.054, 7.072], [-1.763, -6.109, 7.072], [0.294, -10.181, 7.072], [-3.821, -2.036, 7.072], [-4.702, -5.091, 7.072], [-2.645, -9.163, 7.072], [-6.76, -1.018, 7.072]]}}, {"contact_thickness": "5 planes", "contact_strains": [0.0265, -0.0302], "area_A2": 108.62, "weight": 0.5, "values": {"electron_barrier_eV": 0.197, "hole_barrier_eV": 1.733, "work_function_of_slab_underside_eV": 3.668, "vacuum_level_change_on_adding_sheet_eV": -0.106, "rigid_work_of_separation_J_per_m2": 0.623, "spacing_between_outer_planes_A": 3.023}, "largest_force_eV_per_A": 0.014, "structure_from_learned_potential": {"cell_A": [[-9.699, 0.0, 0.0], [3.233, -11.199, 0.0], [0.0, 0.0, 29.463]], "symbols": ["W", "S", "Se", "W", "S", "Se", "W", "S", "Se", "W", "S", "Se", "W", "S", "Se", "W", "S", "Se", "W", "S", "Se", "W", "S", "Se", "W", "S", "Se", "W", "S", "Se", "W", "S", "Se", "W", "S", "Se", "Ta", "Ta", "Ta", "Ta", "Ta", "Ta", "Ta", "Ta", "Ta", "Ta", "Ta", "C", "C", "C", "C", "C", "C", "C", "C", "C", "C", "C", "Ta", "Ta", "Ta", "Ta", "Ta", "Ta", "Ta", "Ta", "Ta", "Ta", "Ta", "C", "C", "C", "C", "C", "C", "C", "C", "C", "C", "C", "Ta", "Ta", "Ta", "Ta", "Ta", "Ta", "Ta", "Ta", "Ta", "Ta", "Ta", "C", "C", "C", "C", "C", "C", "C", "C", "C", "C", "C", "Ta", "Ta", "Ta", "Ta", "Ta", "Ta", "Ta", "Ta", "Ta", "Ta", "Ta", "C", "C", "C", "C", "C", "C", "C", "C", "C", "C", "C", "Ta", "Ta", "Ta", "Ta", "Ta", "Ta", "Ta", "Ta", "Ta", "Ta", "Ta", "C", "C", "C", "C", "C", "C", "C", "C", "C", "C", "C"], "positions_A": [[-10.175, -11.414, 20.759], [-10.144, -9.578, 19.197], [-10.164, -9.528, 22.434], [-11.766, -8.603, 20.711], [-11.782, -6.727, 19.163], [-11.773, -6.735, 22.403], [-13.404, -5.812, 20.714], [-13.425, -3.933, 19.213], [-13.422, -3.96, 22.431], [-6.934, -11.411, 20.774], [-6.914, -9.569, 19.226], [-6.929, -9.527, 22.445], [-8.545, -8.617, 20.72], [-8.553, -6.768, 19.153], [-8.558, -6.739, 22.401], [-10.168, -5.803, 20.69], [-10.192, -3.904, 19.19], [-10.173, -3.96, 22.426], [-11.8, -3.012, 20.751], [-11.789, -1.143, 19.252], [-11.794, -1.151, 22.463], [-3.7, -11.403, 20.753], [-3.677, -9.546, 19.204], [-3.68, -9.525, 22.434], [-5.304, -8.614, 20.735], [-5.319, -6.758, 19.191], [-5.325, -6.738, 22.412], [-6.948, -5.817, 20.696], [-6.968, -3.941, 19.18], [-6.956, -3.965, 22.421], [-8.567, -3.005, 20.732], [-8.555, -1.123, 19.232], [-8.546, -1.15, 22.457], [-5.344, -3.017, 20.734], [-5.326, -1.151, 19.225], [-5.329, -1.155, 22.451], [1.176, -7.118, 15.906], [0.288, -10.178, 15.892], [0.002, -0.001, 15.886], [-0.875, -3.066, 15.894], [-1.767, -6.121, 15.898], [-2.654, -9.17, 15.889], [-3.818, -2.038, 15.882], [-4.697, -5.091, 15.885], [-5.585, -8.142, 15.885], [-6.755, -1.02, 15.886], [-7.629, -4.067, 15.899], [-3.679, -7.133, 16.084], [-4.565, -10.188, 16.08], [-1.618, -11.198, 16.083], [-5.721, -3.052, 16.085], [-6.611, -6.105, 16.084], [2.197, -9.158, 16.077], [-8.668, -2.044, 16.081], [0.15, -5.096, 16.087], [-0.742, -8.145, 16.086], [-1.91, -1.018, 16.074], [-2.786, -4.076, 16.081], [-6.613, -6.109, 13.74], [2.204, -9.163, 13.74], [-4.556, -10.181, 13.74], [-8.67, -2.036, 13.74], [0.147, -5.091, 13.74], [-0.735, -8.145, 13.74], [-1.91, -1.018, 13.74], [-2.792, -4.072, 13.74], [-3.674, -7.127, 13.74], [-4.85, 0.0, 13.74], [-5.731, -3.054, 13.74], [-1.763, -6.109, 13.805], [-2.645, -9.163, 13.805], [0.294, -10.181, 13.805], [-3.821, -2.036, 13.805], [-4.702, -5.091, 13.805], [-5.584, -8.145, 13.805], [-6.76, -1.018, 13.805], [-7.642, -4.072, 13.805], [1.176, -7.127, 13.805], [3.233, -11.199, 13.805], [-0.882, -3.054, 13.805], [-4.702, -5.091, 11.544], [-5.584, -8.145, 11.544], [-2.645, -9.163, 11.544], [-6.76, -1.018, 11.544], [-7.642, -4.072, 11.544], [1.176, -7.127, 11.544], [3.233, -11.199, 11.544], [-0.882, -3.054, 11.544], [-1.763, -6.109, 11.544], [0.294, -10.181, 11.544], [-3.821, -2.036, 11.544], [0.147, -5.091, 11.548], [-0.735, -8.145, 11.548], [2.204, -9.163, 11.548], [-1.91, -1.018, 11.548], [-2.792, -4.072, 11.548], [-3.674, -7.127, 11.548], [-1.616, -11.199, 11.548], [-5.731, -3.054, 11.548], [-6.613, -6.109, 11.548], [-4.556, -10.181, 11.548], [-8.67, -2.036, 11.548], [-2.792, -4.072, 9.371], [-3.674, -7.127, 9.371], [-0.735, -8.145, 9.371], [-1.616, -11.199, 9.371], [-5.731, -3.054, 9.371], [-6.613, -6.109, 9.371], [-4.556, -10.181, 9.371], [-8.67, -2.036, 9.371], [0.147, -5.091, 9.371], [2.204, -9.163, 9.371], [-1.91, -1.018, 9.371], [-7.642, -4.072, 9.286], [1.176, -7.127, 9.286], [-5.584, -8.145, 9.286], [3.233, -11.199, 9.286], [-0.882, -3.054, 9.286], [-1.763, -6.109, 9.286], [0.294, -10.181, 9.286], [-3.821, -2.036, 9.286], [-4.702, -5.091, 9.286], [-2.645, -9.163, 9.286], [-6.76, -1.018, 9.286], [-0.882, -3.054, 7.224], [-1.763, -6.109, 7.224], [1.176, -7.127, 7.224], [0.294, -10.181, 7.224], [-3.821, -2.036, 7.224], [-4.702, -5.091, 7.224], [-2.645, -9.163, 7.224], [-6.76, -1.018, 7.224], [-7.642, -4.072, 7.224], [-5.584, -8.145, 7.224], [0.0, 0.0, 7.224], [-5.731, -3.054, 7.0], [-6.613, -6.109, 7.0], [-3.674, -7.127, 7.0], [-4.556, -10.181, 7.0], [-8.67, -2.036, 7.0], [0.147, -5.091, 7.0], [2.204, -9.163, 7.0], [-1.91, -1.018, 7.0], [-2.792, -4.072, 7.0], [-0.735, -8.145, 7.0], [-1.616, -11.199, 7.0]]}, "structure_after_dft": {"cell_A": [[-9.699, 0.0, 0.0], [3.233, -11.199, 0.0], [0.0, 0.0, 29.463]], "symbols": ["W", "S", "Se", "W", "S", "Se", "W", "S", "Se", "W", "S", "Se", "W", "S", "Se", "W", "S", "Se", "W", "S", "Se", "W", "S", "Se", "W", "S", "Se", "W", "S", "Se", "W", "S", "Se", "W", "S", "Se", "Ta", "Ta", "Ta", "Ta", "Ta", "Ta", "Ta", "Ta", "Ta", "Ta", "Ta", "C", "C", "C", "C", "C", "C", "C", "C", "C", "C", "C", "Ta", "Ta", "Ta", "Ta", "Ta", "Ta", "Ta", "Ta", "Ta", "Ta", "Ta", "C", "C", "C", "C", "C", "C", "C", "C", "C", "C", "C", "Ta", "Ta", "Ta", "Ta", "Ta", "Ta", "Ta", "Ta", "Ta", "Ta", "Ta", "C", "C", "C", "C", "C", "C", "C", "C", "C", "C", "C", "Ta", "Ta", "Ta", "Ta", "Ta", "Ta", "Ta", "Ta", "Ta", "Ta", "Ta", "C", "C", "C", "C", "C", "C", "C", "C", "C", "C", "C", "Ta", "Ta", "Ta", "Ta", "Ta", "Ta", "Ta", "Ta", "Ta", "Ta", "Ta", "C", "C", "C", "C", "C", "C", "C", "C", "C", "C", "C"], "positions_A": [[-10.171, -11.419, 20.63], [-10.117, -9.596, 19.045], [-10.156, -9.524, 22.288], [-11.745, -8.595, 20.556], [-11.767, -6.704, 18.995], [-11.76, -6.722, 22.239], [-13.399, -5.807, 20.562], [-13.434, -3.924, 19.07], [-13.432, -3.964, 22.294], [-6.936, -11.409, 20.656], [-6.901, -9.582, 19.096], [-6.919, -9.519, 22.318], [-8.529, -8.625, 20.577], [-8.543, -6.782, 18.988], [-8.554, -6.734, 22.238], [-10.158, -5.788, 20.528], [-10.204, -3.865, 19.039], [-10.175, -3.955, 22.279], [-11.81, -3.002, 20.621], [-11.792, -1.139, 19.129], [-11.799, -1.151, 22.35], [-3.694, -11.392, 20.621], [-3.656, -9.541, 19.057], [-3.656, -9.509, 22.293], [-5.289, -8.618, 20.596], [-5.312, -6.769, 19.039], [-5.321, -6.733, 22.262], [-6.943, -5.818, 20.538], [-6.988, -3.934, 19.021], [-6.962, -3.969, 22.27], [-8.57, -2.992, 20.59], [-8.56, -1.103, 19.104], [-8.54, -1.146, 22.33], [-5.351, -3.018, 20.591], [-5.332, -1.147, 19.087], [-5.333, -1.161, 22.318], [1.172, -7.105, 15.992], [0.276, -10.154, 15.966], [-0.002, -0.004, 15.943], [-0.863, -3.088, 15.969], [-1.773, -6.138, 15.976], [-2.671, -9.176, 15.952], [-3.811, -2.026, 15.939], [-4.693, -5.079, 15.94], [-5.596, -8.128, 15.942], [-6.752, -1.028, 15.942], [-7.615, -4.07, 15.976], [-3.683, -7.133, 16.11], [-4.57, -10.19, 16.108], [-1.619, -11.193, 16.109], [-5.715, -3.048, 16.111], [-6.609, -6.1, 16.111], [2.194, -9.154, 16.103], [-8.665, -2.047, 16.106], [0.152, -5.097, 16.111], [-0.746, -8.143, 16.113], [-1.906, -1.016, 16.097], [-2.781, -4.077, 16.101], [-6.613, -6.109, 13.837], [2.204, -9.163, 13.837], [-4.556, -10.181, 13.837], [-8.67, -2.036, 13.837], [0.147, -5.091, 13.837], [-0.735, -8.145, 13.837], [-1.91, -1.018, 13.837], [-2.792, -4.072, 13.837], [-3.674, -7.127, 13.837], [-4.85, 0.0, 13.837], [-5.731, -3.054, 13.837], [-1.763, -6.109, 13.838], [-2.645, -9.163, 13.838], [0.294, -10.181, 13.838], [-3.821, -2.036, 13.838], [-4.702, -5.091, 13.838], [-5.584, -8.145, 13.838], [-6.76, -1.018, 13.838], [-7.642, -4.072, 13.838], [1.176, -7.127, 13.838], [3.233, -11.199, 13.838], [-0.882, -3.054, 13.838], [-4.702, -5.091, 11.602], [-5.584, -8.145, 11.602], [-2.645, -9.163, 11.602], [-6.76, -1.018, 11.602], [-7.642, -4.072, 11.602], [1.176, -7.127, 11.602], [3.233, -11.199, 11.602], [-0.882, -3.054, 11.602], [-1.763, -6.109, 11.602], [0.294, -10.181, 11.602], [-3.821, -2.036, 11.602], [0.147, -5.091, 11.605], [-0.735, -8.145, 11.605], [2.204, -9.163, 11.605], [-1.91, -1.018, 11.605], [-2.792, -4.072, 11.605], [-3.674, -7.127, 11.605], [-1.616, -11.199, 11.605], [-5.731, -3.054, 11.605], [-6.613, -6.109, 11.605], [-4.556, -10.181, 11.605], [-8.67, -2.036, 11.605], [-2.792, -4.072, 9.384], [-3.674, -7.127, 9.384], [-0.735, -8.145, 9.384], [-1.616, -11.199, 9.384], [-5.731, -3.054, 9.384], [-6.613, -6.109, 9.384], [-4.556, -10.181, 9.384], [-8.67, -2.036, 9.384], [0.147, -5.091, 9.384], [2.204, -9.163, 9.384], [-1.91, -1.018, 9.384], [-7.642, -4.072, 9.372], [1.176, -7.127, 9.372], [-5.584, -8.145, 9.372], [3.233, -11.199, 9.372], [-0.882, -3.054, 9.372], [-1.763, -6.109, 9.372], [0.294, -10.181, 9.372], [-3.821, -2.036, 9.372], [-4.702, -5.091, 9.372], [-2.645, -9.163, 9.372], [-6.76, -1.018, 9.372], [-0.882, -3.054, 7.274], [-1.763, -6.109, 7.274], [1.176, -7.127, 7.274], [0.294, -10.181, 7.274], [-3.821, -2.036, 7.274], [-4.702, -5.091, 7.274], [-2.645, -9.163, 7.274], [-6.76, -1.018, 7.274], [-7.642, -4.072, 7.274], [-5.584, -8.145, 7.274], [0.0, 0.0, 7.274], [-5.731, -3.054, 7.069], [-6.613, -6.109, 7.069], [-3.674, -7.127, 7.069], [-4.556, -10.181, 7.069], [-8.67, -2.036, 7.069], [0.147, -5.091, 7.069], [2.204, -9.163, 7.069], [-1.91, -1.018, 7.069], [-2.792, -4.072, 7.069], [-0.735, -8.145, 7.069], [-1.616, -11.199, 7.069]]}}], "notes_on_the_results": {"notes": ["the sheet is polar, so its ionisation energy and affinity are those of the side that faces the contact; on the free sheet's far side the vacuum level differs from that side's by −0.71 eV, in r²SCAN", "in the slab's own method the sheet's conduction edge lies at +0.04 eV from the Fermi level, so with 0.1 eV of smearing electrons enter that band and hold the Fermi level there; the electron barrier uses HSE06's edge with its spin–orbit shift, which lies at +0.14 eV from that one"]}, "run_times": ["starting structure from the learned potential PET-MAD, 2 runs (124 to 146 atoms): 43 to 55 s each on 16 vCPUs (AMD EPYC).", "r²SCAN+rVV10 relaxation in our DFT code, 2 runs (124 to 146 atoms): 432 to 995 s each on 60 vCPUs (Intel Xeon).", "r²SCAN+rVV10 single point in our DFT code, 2 runs (124 to 146 atoms): 179 to 418 s each on 60 vCPUs (AMD EPYC, Intel Xeon).", "r²SCAN+rVV10 single points on the whole and its two parts in our DFT code, 2 runs (124 to 146 atoms): 168 to 218 s each on 60 vCPUs (AMD EPYC)."]}